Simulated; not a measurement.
{"formula": "LaCeH2Se2", "space_group": "P-6m2", "property": "altermagnetism and spin splitting", "method": {"name": "r²SCAN", "program": "dft", "known_error": "Its classing of a given order agreed with a second analysis for all 137 antiferromagnets in our tests, so it is as sure as the calculated order and structure."}, "notes": ["These values belong to the calculated collinear order, which may well not be the real one, and another order would have others.", "The remaining notes are on the crystal's structure and ground state.", "r²SCAN leaves the 4f electron of trivalent Ce at the Fermi level, which can make an insulator a metal. A partly filled 4f shell has several states in r²SCAN, and a calculation can end in one that is up to 0.1 eV per atom above the lowest.", "Beside the open 4f shell of trivalent Ce, Eu or Yb, the gap in r²SCAN usually opens at the 4f levels, and was 4 to 8 times too narrow in our tests on five oxides.", "r²SCAN can choose the wrong magnetic order, or give one to a crystal that really has none."], "caution": "The crystal's structure or ground state is in some doubt; see the notes after the results.", "values": {"is_altermagnet": false, "largest_spin_moment_within_a_sphere_μB": 0.93}, "structure": {"cell": {"a": 4.093, "c": 8.038}, "sites": [["La", "1a", 0, 0, 0], ["Ce", "1d", "1/3", "2/3", 0.5], ["H", "1b", 0, 0, 0.5], ["H", "1c", "1/3", "2/3", 0], ["Se", "2i", "2/3", "1/3", 0.2524]], "relaxed_in": "r²SCAN", "starting_structure": "a calculated one from the Open Quantum Materials Database"}, "ground_state": {"method": "r²SCAN", "program": "dft", "energy_above_hull_meV_per_atom": 1, "magnetic_order": "antiferromagnetic", "kind_of_order_is_decided_in_this_method": false}, "notes_on_the_results": {"notes": ["In the calculated order, spins are opposed in 2/3 of the Ce–Ce pairs at 4.09 Å. The real crystal's pattern can be another.", "It isn't an altermagnet, since a translation takes one spin's atoms to the other's, which makes the two spins' bands the same at every k-point. None of the orders that were searched is one.", "The remaining notes are on the crystal's structure and ground state.", "The magnetic order is undecided, since the states that were compared may fill their orbitals differently."]}}